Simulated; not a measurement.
{"formula": "CuTiPSe5", "space_group": "P-1", "property": "band gap under pressure", "method": {"name": "r²SCAN+rVV10, from cells of slightly less and more volume with the shape and atoms relaxed, at 0 K", "program": "dft", "known_error": "In our tests of r²SCAN on nine mostly stiff crystals without moments, the gap's dE/d ln V was on average 1.0 eV from the measured one and its dE/dP 7 meV per GPa, though a soft crystal's error per GPa can be many times that."}, "notes": ["Its molecules, chains or layers are only weakly bound to one another, so the modulus, and any slope per GPa, is rough.", "The remaining notes are on the crystal's structure and ground state.", "r²SCAN+rVV10 puts Cu's and Ag's filled d levels too high, so such a compound's gap is typically 0.6 to 1.1 eV too narrow, and can close."], "caution": "Some of these results are doubtful; see the notes after them.", "structure": {"cell": {"a": 7.29, "b": 7.202, "c": 15.276, "alpha": 78.32, "beta": 89.96, "gamma": 76.75}, "sites": [["Cu", "2i", 0.0355, 0.3471, 0.3714], ["Cu", "2i", 0.447, 0.732, 0.8628], ["Ti", "2i", 0.2256, 0.4997, 0.4998], ["Ti", "2i", 0.2727, 0.5028, 0.9999], ["P", "2i", 0.0649, 0.2148, 0.1554], ["P", "2i", 0.4636, 0.6578, 0.6478], ["Se", "2i", 0.0088, 0.4596, 0.8848], ["Se", "2i", 0.0616, 0.2289, 0.529], ["Se", "2i", 0.0925, 0.0806, 0.2943], ["Se", "2i", 0.1534, 0.8667, 0.9257], ["Se", "2i", 0.2516, 0.5549, 0.3283], ["Se", "2i", 0.275, 0.4438, 0.6717], ["Se", "2i", 0.3191, 0.1395, 0.0716], ["Se", "2i", 0.4122, 0.8996, 0.7113], ["Se", "2i", 0.4393, 0.7597, 0.4997], ["Se", "2i", 0.4754, 0.612, 0.1003]], "relaxed_in": "r²SCAN+rVV10", "starting_structure": "a guess, made by putting other elements into another crystal's structure, and relaxing or resizing it with learned potentials"}, "values": {"gap_slope_with_pressure_meV_per_GPa": -25.2, "gap_slope_with_log_volume_eV": 0.52, "least_direct_gap_slope_with_log_volume_eV": 0.33, "hydrostatic_bulk_modulus_GPa": 20.7}, "ground_state": {"method": "r²SCAN+rVV10", "program": "dft", "energy_above_hull_meV_per_atom": 0, "band_gap_eV": 0.38, "magnetic_order": "none"}, "notes_on_the_results": {"notes": ["With 1% less and more volume (steps of 0.01 in ln V), and the shape and atoms relaxed, the pressure changes by +0.22 and −0.20 GPa, which is a bulk modulus of 20.7 GPa. Each 1% of volume changes a by 0.13%, b by 0.58% and c by 0.28%, and the angles too.", "The r²SCAN+rVV10 gap changes by −5 meV when squeezed and by +6 meV when stretched, so dE/d ln V is 0.52 eV and dE/dP is −25.2 meV per GPa.", "The least direct gap changes by −3 meV when squeezed and by +4 meV when stretched, so its dE/d ln V is 0.33 eV and its dE/dP is −15.9 meV per GPa.", "A slope of under 1 eV in the volume is within the method's error, so even its sign is unsure."]}, "run_times": {"this_property": ["r²SCAN+rVV10 relaxation in a fixed cell, 11 runs (32 atoms, 60 k-points): from 39 s (1 step) to 3.0 min (5 steps) on 16 vCPUs (Intel Xeon), summing to 21 min.", "r²SCAN+rVV10 single point with band energies, 3 runs (32 atoms, bands at 29 k-points): from 39 s (40 k-points) to 47 s (36 k-points) on 16 vCPUs (Intel Xeon), summing to 2.1 min.", "Together these used 6.1 vCPU-hours."]}}